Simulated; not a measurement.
{"formula": "In2SnTe", "space_group": "I-42d", "property": "Mössbauer parameters", "of": {"nucleus": "119Sn"}, "method": {"name": "r²SCAN+rVV10", "program": "dft", "known_error": "In our tests its isomer shifts missed 27 measured ones by 0.12 mm/s on average, and its splittings were typically a quarter off, and too large for tin(II)."}, "notes": ["The parameters are for atoms at rest. The splitting has the sign of eQVzz, for the excited nucleus's tabulated quadrupole moment Q of −132 mb (Stone, IAEA, INDC(NDS)-0833, 2021).", "The isomer shift is against CaSnO₃ or SnO₂, from the density at the nucleus by a straight line that is fitted to measured shifts. How well it ranks similar crystals hasn't been tested.", "Spin–orbit coupling is left out, which can move the gradients at and beside In, Sn and Te. In our tests it moved some heavy elements' by next to nothing, and Bi's in Bi₂Se₃ by over half.", "The remaining notes are on the crystal's structure and ground state.", "With spin–orbit coupling a gap in r²SCAN+rVV10 is usually too narrow, so it needn't be nearer the real one than the gap without."], "caution": "The crystal's structure or ground state is in some doubt; see the notes after the results.", "values": {"sites": {"Sn": {"isomer_shift_mm_per_s": 1.94, "quadrupole_splitting_mm_per_s": 0.07, "Vzz_1e21_V_per_m2": -0.87, "asymmetry": 0, "Vzz_axis": "along c"}}}, "structure": {"cell": {"a": 6.566, "c": 13.314}, "sites": [["In", "8d", 0.2298, 0.25, 0.125], ["Sn", "4a", 0, 0, 0], ["Te", "4b", 0, 0, 0.5]], "relaxed_in": "r²SCAN+rVV10", "starting_structure": "a calculated one from the Alexandria database"}, "ground_state": {"method": "r²SCAN+rVV10", "program": "dft", "energy_above_hull_meV_per_atom": 21, "magnetic_order": "none"}, "notes_on_the_results": {"notes": ["By Löwdin's projections, Sn's valence shell holds 1.27 s and 2.83 p electrons, of which the p orbital along the axis of Vzz holds 0.95 electrons, and the two across it 0.94 each on average. These counts move charge from anions to cations, so they compare only between sites with like neighbours, and to about 0.03 electron. So small an imbalance says little about the gradient. In a few test crystals an s electron was worth about +3.6 mm/s of shift, and a p electron −0.4.", "The remaining notes are on the crystal's structure and ground state.", "In r²SCAN+rVV10, a gap as narrow as this crystal's is often half the real one, or less."]}, "run_times": {"this_property": ["r²SCAN+rVV10 single point with electric field gradients (8 atoms, 147 k-points): 13 s on 4 vCPUs (AMD EPYC).", "r²SCAN+rVV10 single point (8 atoms, 147 k-points): 16 s on 4 vCPUs (AMD EPYC).", "Together these used 1.9 vCPU-minutes."]}}